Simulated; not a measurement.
{"formula": "La4AuIn", "space_group": "P2_1/m", "property": "Bader charges", "method": {"name": "r²SCAN, with Bader's analysis of the density", "program": "our DFT code", "known_error": "In our tests on over 100 crystals, our DFT code's and VASP's mean charges of an element differed by 0.01 e in the median, and by about 0.3 e at most, in perchlorates, where our DFT code's match a calculation with all the electrons."}, "notes": ["Sites are numbered by element in the order of the structure's list, and are given only where an element's atoms differ by 0.05 e or more.", "A Bader charge is not an oxidation state: in a salt it's usually smaller, and in an alloy it also counts how the atoms share the space.", "Our own script averages the atoms' charges, and gives any maximum of the density on a bond between two like atoms of a non-metal or metalloid to those atoms.", "Electrons between the atoms, as in an electride, count as an atom's unless the density has a maximum there.", "The values leave out spin–orbit coupling."], "values": {"mean_charges_e": {"La": 0.93, "Au": -1.97, "In": -1.75}, "charges_of_unlike_sites_e": {"La1": 1.15, "La2": 0.87, "La3": 0.85}, "mean_basin_volumes_Å3": {"La": 28.3, "Au": 37.1, "In": 39.7}}, "structure": {"cell": {"a": 5.659, "b": 7.373, "c": 9.218, "beta": 98.93}, "sites": [["La", "2e", 0.1766, 0.25, 0.0483], ["La", "2e", 0.7905, 0.25, 0.6227], ["La", "4f", 0.323, 0.5225, 0.7262], ["Au", "2e", 0.6604, 0.25, 0.9444], ["In", "2e", 0.2265, 0.25, 0.4134]], "relaxed_in": "r²SCAN", "starting_structure": "a calculated one from the Alexandria database"}, "ground_state": {"method": "r²SCAN", "program": "our DFT code", "energy_above_hull_meV_per_atom": 37, "magnetic_order": "none"}, "run_times": {"this_property": ["Our DFT code, r²SCAN single point with Bader charges (12 atoms, 270 k-points): 33 s on 16 vCPUs (AMD EPYC)."]}}